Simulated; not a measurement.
{"formula": "Ta3NbMoS10", "space_group": "R3m", "property": "band gap", "method": {"name": "HSE06, without phonons or spin–orbit coupling", "program": "dft", "known_error": "In our one test on a magnet of a 4d or 5d metal HSE06's gap was about 2 eV wider than the measured one, and in 44 magnetic insulators of 3d metals it missed by 0.7 eV on average."}, "notes": ["Whether the gap is direct is judged in the zone of the magnetic cell, which is 4 times as large as the crystal's primitive cell and folds its bands.", "HSE06 with spin–orbit coupling isn't set up here for magnets.", "Spin–orbit coupling, which is left out, may change this gap.", "An atomic sphere holds only a third to three quarters of a 4d or 5d ion's spin.", "The remaining notes are on the crystal's structure and ground state.", "r²SCAN+rVV10 can give a metal moments that are too large, or that the real one lacks, and can choose the wrong order."], "caution": "Some of these results are doubtful; see the notes after them.", "values": {"band_gap_eV": 0.14, "gap_type": "indirect", "least_direct_gap_eV": 0.19, "band_gap_with_spin_orbit_eV": null, "sizes_of_the_largest_moments_within_atomic_spheres_μB": {"Nb": 0.48, "Ta": 0.37}}, "structure": {"cell": {"a": 3.298, "c": 92.079}, "sites": [["Ta", "3a", 0, 0, 0], ["Ta", "3a", 0, 0, 0.2009], ["Ta", "3a", 0, 0, 0.4004], ["Nb", "3a", 0, 0, 0.8006], ["Mo", "3a", 0, 0, 0.6003], ["S", "3a", 0, 0, 0.1168], ["S", "3a", 0, 0, 0.151], ["S", "3a", 0, 0, 0.3163], ["S", "3a", 0, 0, 0.3503], ["S", "3a", 0, 0, 0.5172], ["S", "3a", 0, 0, 0.5512], ["S", "3a", 0, 0, 0.7167], ["S", "3a", 0, 0, 0.7507], ["S", "3a", 0, 0, 0.9172], ["S", "3a", 0, 0, 0.9501]], "relaxed_in": "r²SCAN+rVV10", "starting_structure": "a calculated one, made by putting other elements into a structure from the Materials Project or the Crystallography Open Database and relaxing it with the learned potential PET-OMat"}, "ground_state": {"method": "r²SCAN+rVV10", "program": "dft", "energy_above_hull_meV_per_atom": 10, "band_gap_eV": 0.0, "band_gap_with_spin_orbit_eV": 0.0, "magnetic_order": "antiferromagnetic"}, "notes_on_the_results": {"notes": ["HSE06 can hold up moments and open a false gap in a compound of a 4d or 5d metal that is really a metal, as many ruthenates and molybdates are.", "The remaining notes are on the crystal's structure and ground state.", "In its magnetic order, a distortion shifts atoms by up to 0.01 Å, which is averaged out in the structure that is given.", "The ground state's bands, in r²SCAN+rVV10, touch or overlap only slightly, and that functional can close a real gap."]}, "run_times": {"this_property": ["HSE06 single point with band energies, 3 runs (60 atoms, 10 k-points, spin-polarised): from 5.2 min to 8.8 min (both of those: bands at 3 k-points) on 32 vCPUs (AMD EPYC), summing to 22 min.", "PBEsol+U single point, 6 runs (60 atoms, 10 k-points, spin-polarised): 35 to 73 s each on 16 vCPUs (AMD EPYC), summing to 4.2 min.", "PBEsol+U search for the lowest filling of the orbitals (60 atoms, 10 k-points, spin-polarised, light settings): 5.0 min on 16 vCPUs (AMD EPYC).", "Together these used 14 vCPU-hours."]}}